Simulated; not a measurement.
{"formula": "Pd3Te4", "space_group": "R-3m", "property": "electric field gradients and quadrupole couplings", "method": {"name": "r²SCAN+rVV10", "program": "dft", "known_error": "In our tests on 74 crystals, 83 quadrupole couplings of various elements lay typically 10% from the measured ones, and within 25% four times in five, though small ones can be far off."}, "notes": ["Spin–orbit coupling is left out, which can move the gradients at and beside Te. In our tests it moved some heavy elements' by next to nothing, and Bi's in Bi₂Se₃ by over half."], "caution": "Some of these results are doubtful; see the notes after them.", "values": {"sites": null}, "structure": {"cell": {"a": 4.025, "c": 34.811}, "sites": [["Pd", "3a", 0, 0, 0], ["Pd", "6c", 0, 0, 0.147], ["Te", "6c", 0, 0, 0.2939], ["Te", "6c", 0, 0, 0.4454]], "relaxed_in": "r²SCAN+rVV10", "starting_structure": "a guess, made by putting other elements into another crystal's structure, and relaxing or resizing it with learned potentials"}, "ground_state": {"method": "r²SCAN+rVV10", "program": "dft", "energy_above_hull_meV_per_atom": 32, "magnetic_order": "none"}, "notes_on_the_results": {"notes": ["The gradients are for atoms at rest. Vzz is the tensor's principal value of largest size, in 10²¹ V/m², and η its asymmetry. C_Q is the size of eQVzz/h, for ¹⁰⁵Pd, which has spin 5/2 and Q = +660 mb (Stone, IAEA, INDC(NDS)-0833, 2021). A site's number counts its element's sites in the structure's order. None is given as a value, since a gradient at Pd didn't settle.", "At Pd1, Vzz = +1.65 along c and η = 0, so ¹⁰⁵Pd has C_Q = 26.3 MHz and its highest NQR line at 7.88 MHz. A coarser mesh of k-points changes it by 5%.", "The gradient at Pd2 didn't settle, since its Vzz of about +0.45 changes by 0.15 on a coarser mesh of k-points.", "By Löwdin's projections, Pd1's d orbitals hold 9.17 electrons, and dxy + dx²−y² − (dxz + dyz)/2 − dz² is −0.04, with z along the axis of Vzz. These counts move charge from anions to cations, so they compare only between sites with like neighbours, and to about 0.03 electron. A positive imbalance makes Vzz more positive, but uneven p orbitals, which aren't counted, often outweigh it.", "Vzz at other sites: Te1 +10.2, Te2 −1.50. Vzz at Te2 is unsure, since it changes much with the k-points.", "At another element's site that isn't called unsure, a coarser mesh of k-points may change the gradient by up to a quarter, or by 0.04 × 10²¹ V/m² where it is small.", "The remaining notes are on the crystal's structure and ground state.", "Another structure of this formula, one built by analogy with a form of Ni₃Te₄, in space group C2/m, lies 20 meV per atom below the crystal."]}, "run_times": {"this_property": ["r²SCAN+rVV10 single point with electric field gradients, 2 runs (7 atoms): 10 s (1,250 k-points) and 15 s (2,646 k-points) on 16 vCPUs (AMD EPYC).", "r²SCAN+rVV10 single point (7 atoms, 675 k-points): 21 s on 4 vCPUs (AMD EPYC).", "Together these used 8.1 vCPU-minutes."]}}